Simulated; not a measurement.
{"formula": "Gd5Ru2", "space_group": "C2/c", "property": "surface energy and work function", "of": {"face": "(0 0 1)", "termination": "half a plane of Gd, with Gd at 0.50 Å and GdRu at 1.20 Å beneath it as cut"}, "method": {"name": "r²SCAN on a slab", "program": "dft"}, "notes": ["The cut leaves half of one plane on each side, and a face that ends in a whole plane can have very different values.", "The cut breaks 21.2 Gd–Gd (3.46 to 3.74 Å) and 11.6 Gd–Ru (2.72 to 2.97 Å) bonds per nm², for the two new faces together.", "The remaining notes are on the crystal's structure and ground state.", "r²SCAN can give a metal moments that are too large, or that the real one lacks, and can choose the wrong order."], "caution": "Some of these results are doubtful; see the notes after them.", "structure": {"cell": {"a": 16.092, "b": 6.441, "c": 7.232, "beta": 96.32}, "sites": [["Gd", "4e", 0, 0.0716, 0.25], ["Gd", "8f", 0.0922, 0.3917, 0.9128], ["Gd", "8f", 0.216, 0.0732, 0.3194], ["Ru", "8f", 0.1121, 0.2159, 0.5785]], "relaxed_in": "r²SCAN", "starting_structure": "a calculated one from the Open Quantum Materials Database", "slab": {"atoms": 56, "thickness_A": 14.4, "surface_cell": {"a": 6.44, "b": 16.09, "gamma": 90.0}}}, "values": {"surface_energy_J_per_m2": null, "work_function_eV": null}, "ground_state": {"method": "r²SCAN", "program": "dft", "energy_above_hull_meV_per_atom": 0, "magnetic_order": "ferromagnetic", "kind_of_order_is_decided_in_this_method": false}, "notes_on_the_results": {"notes": ["More than 3.5 Å below the face, neighbouring atoms move 0.6 Å against each other as the slab relaxes, so it may no longer be a piece of this crystal. So its figures are unreliable, and none is given as a value.", "The slab is bare and stoichiometric. A learned potential (PET-OMat, with Tb for Gd) chose its cut and starting positions, from which r²SCAN relaxed it.", "The remaining notes are on the crystal's structure and ground state.", "The magnetic order is undecided, since the lowest states are too close to rank with confidence."], "on_the_method": {"known_error": "None applies, since it gives no value."}}, "run_times": {"this_property": ["The learned potential PET-OMat, first guess at the structure, which DFT may not use (14 atoms): 9 s on 4 vCPUs (Intel Xeon).", "The learned potential PET-OMat, screening and relaxations of candidate slabs, 3 runs (at most 96 atoms): from 51 s (1 face) to 4.7 min (15 faces) on 16 vCPUs (AMD EPYC), summing to 6.4 min.", "r²SCAN relaxation in a fixed cell, 3 runs (28 atoms, spin-polarised, cell with vacuum): from 2.1 min (30 k-points, 5 steps) to 4.4 min (30 k-points, 7 steps) on 16 vCPUs (AMD EPYC), summing to 11 min.", "r²SCAN relaxation in a fixed cell (56 atoms, 18 k-points, spin-polarised, cell with vacuum, 17 steps): 21 min on 32 vCPUs (AMD EPYC).", "r²SCAN single point, 7 runs (spin-polarised): from 2.1 min (14 atoms, 648 k-points) to 4.9 min (28 atoms, 360 k-points) on 16 vCPUs (AMD EPYC), summing to 25 min.", "r²SCAN single point (56 atoms, 36 k-points, spin-polarised, cell with vacuum): 6.1 min on 32 vCPUs (AMD EPYC).", "Together these used 26 vCPU-hours.", "These runs were for 4 cuts of its faces together."]}}